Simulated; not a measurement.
{"material": "amorphous Ge₃₅Te₃₄S₃₁", "nominal_atomic_percent": {"Ge": 35.0, "S": 31.0, "Te": 34.0}, "how_its_cells_were_made": "A learned potential (a NEP) cooled 6 melts of about 100 atoms (starting temperature 1200 K) at 0.7 K/ps, under 0.3 GPa, and another, PET-MAD, annealed them. VASP, in r²SCAN+rVV10 without spin, then relaxed each glass's atoms and volume at 0 K. The melts were cooled under a load, which was chosen to bring six trial glasses near their measured densities. So fast a quench leaves more disorder than a real glass has, and the composition may really crystallise or unmix.", "cell": "Number 4 of 6. One cell's values scatter about the glass's.", "atoms_in_the_cell": {"Ge": 35, "S": 31, "Te": 34}, "structure": {"method": "A learned potential's quench, last relaxed in r²SCAN+rVV10 by our DFT code.", "cubic_cell_side_angstrom": 14.42, "positions_angstrom": {"Ge": [[1.25, 1.49, 13.76], [1.22, 12.74, 10.02], [0.65, 0.48, 2.6], [8.01, 3.67, 13.84], [14.27, 6.2, 5.63], [8.49, 0.28, 2.32], [7.53, 7.61, 8.21], [5.15, 5.83, 4.94], [13.04, 1.28, 5.66], [6.52, 2.75, 4.1], [10.37, 11.25, 1.27], [6.52, 9.17, 4.76], [13.19, 0.57, 8.89], [0.24, 7.42, 2.16], [13.74, 3.42, 11.02], [9.38, 4.55, 4.54], [1.58, 8.48, 7.34], [3.42, 7.79, 4.28], [14.22, 6.55, 9.59], [9.12, 8.0, 12.59], [13.55, 10.39, 11.58], [11.51, 5.84, 12.07], [8.49, 0.02, 9.37], [1.25, 3.95, 1.91], [14.33, 8.7, 5.49], [7.48, 11.21, 7.53], [5.63, 6.23, 11.7], [13.04, 4.75, 3.99], [14.0, 10.02, 14.18], [6.15, 0.41, 1.39], [8.62, 3.86, 10.39], [10.19, 12.11, 12.26], [4.16, 11.54, 8.71], [3.12, 12.97, 0.61], [10.34, 7.91, 5.89]], "S": [[0.31, 7.89, 14.33], [2.93, 11.34, 10.55], [14.18, 12.67, 11.7], [6.19, 8.2, 10.81], [10.82, 6.95, 13.83], [9.94, 5.71, 10.39], [0.98, 4.8, 10.43], [8.43, 1.51, 4.24], [13.51, 4.46, 1.8], [5.91, 7.7, 6.39], [3.05, 0.21, 13.52], [0.24, 1.46, 11.73], [5.36, 12.79, 0.77], [1.38, 2.41, 3.52], [2.33, 13.43, 2.66], [14.09, 0.68, 0.62], [6.19, 10.86, 9.31], [12.86, 7.37, 11.16], [5.1, 8.98, 3.08], [6.35, 11.28, 5.6], [9.13, 2.66, 12.16], [11.11, 12.78, 14.22], [8.93, 9.52, 7.7], [11.14, 10.2, 11.76], [11.68, 0.33, 7.1], [8.38, 13.26, 7.41], [1.96, 3.53, 14.25], [1.19, 8.33, 9.52], [12.6, 4.06, 12.82], [11.87, 3.06, 4.9], [12.42, 2.83, 9.4]], "Te": [[6.31, 14.37, 10.75], [2.2, 5.93, 6.76], [7.65, 11.84, 12.76], [2.73, 6.08, 2.12], [4.51, 14.22, 8.34], [0.14, 12.18, 7.7], [5.77, 2.38, 14.09], [5.46, 3.57, 6.32], [2.46, 0.72, 10.07], [6.06, 4.32, 10.06], [0.76, 1.84, 7.12], [7.2, 6.2, 13.82], [3.31, 10.3, 6.58], [12.32, 10.58, 8.57], [9.02, 12.35, 3.24], [3.26, 6.91, 12.48], [12.29, 10.3, 5.78], [10.35, 1.15, 0.69], [8.98, 5.64, 6.98], [9.81, 3.77, 1.27], [13.25, 13.76, 3.97], [10.7, 14.13, 10.74], [7.06, 5.17, 3.11], [8.96, 2.36, 8.28], [8.33, 9.83, 0.21], [4.87, 9.18, 12.7], [4.66, 1.18, 3.34], [2.27, 10.58, 0.1], [12.59, 6.05, 7.63], [1.25, 9.68, 3.45], [11.12, 6.47, 3.52], [12.64, 10.29, 2.18], [8.82, 8.79, 3.75], [2.22, 14.08, 6.23]]}}, "density": {"method": "The volume that VASP's r²SCAN+rVV10 gave after the learned potential's quench.", "known_error": "It was about 4% under the measured density in 32 chalcogenide glasses and films.", "g_per_cm3": 4.36}, "thermal_conductivity": {"method": "Calculated by the harmonic theory of Allen and Feldman, in r²SCAN+rVV10 without spin, by our plane-wave PAW DFT code. That relaxed the cell's atoms again at its volume, to 0.003 eV/Å, and found its force constants by perturbation theory, at 300 eV and Γ. They were interpolated to 4×4×4 wavevectors. The long-ranged forces of the Born charges are left out in this cell, and the levels there are smeared by 0.05 eV. A mode's diffusivity sums its couplings to the others by the heat flux, and we gave that sum's delta function a Gaussian's standard deviation of 0.43 meV, which is four spacings of the lower half of the modes. The modes have Bose–Einstein statistics, and the structure is frozen at every temperature. Anharmonicity, the long free paths of sound waves, any electrons' heat and a film's interfaces are left out.", "known_error": "It usually reads low, and it failed its check on changes. For about 35 chalcogenide glasses and films at room temperature, it gave a median of about 0.75 of the measured value, and 0.6 to 1.15 for eight in ten. Most bulk selenides read about 0.7, as did Ge₂Sb₂Te₅, the best-measured film, while one laboratory's films and two Te-rich glasses mostly read high. It followed the changes among bulk Ge–Ga–Se glasses, but among like tellurides it did worse than assuming none. Other temperatures are unchecked, and many such glasses soften or crystallise below 600 K.", "at_300_k_w_per_m_k": 0.148, "along_x_y_and_z_at_300_k_w_per_m_k": [0.153, 0.159, 0.131], "by_temperature_w_per_m_k": {"100 K": 0.133, "150 K": 0.141, "200 K": 0.145, "250 K": 0.147, "300 K": 0.148, "400 K": 0.149, "500 K": 0.149, "600 K": 0.149}, "notes_on_the_results": {"cautions": ["Its response to a field was very uneven, or off by over 10% by the program's estimate, so it was run again without the field."]}}, "run_times": ["r²SCAN+rVV10 relaxation, perturbation theory with a field and Allen–Feldman sums in our DFT code (100 atoms): 789 s on 16 vCPUs (AMD EPYC).", "r²SCAN+rVV10 relaxation, perturbation theory and Allen–Feldman sums in our DFT code (100 atoms): 817 s on 16 vCPUs (AMD EPYC)."]}